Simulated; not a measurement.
{"formula": "KNpF6", "space_group": "Fm-3m", "property": "magnetic ground state among collinear orders", "method": {"name": "r²SCAN", "program": "dft", "known_error": "On compounds of Ce, Yb and the actinides in our tests, it told rightly whether a magnet has a net moment or is an antiferromagnet in 29 of 41, and gave moments to 30 of 43 that have no magnetic order."}, "notes": ["The moments are spins alone, and a site's is that within a sphere whose radius is about 0.4 of its atom's shortest bond.", "The values with spin–orbit coupling rest on a further run, with no atom moved and the spins started along c. All the others leave it out. A small change in an actinide's spin doesn't show that the coupling matters little.", "A partly filled 5f shell has several states in r²SCAN, and a calculation can end in one that is up to 0.1 eV per atom above the lowest, with another gap and another ranking of the magnetic orders.", "The moments on neptunium are the spins alone, without the orbital moment, which opposes the spin and is usually as large or larger. The real moments on neptunium, and their order, may be quite different, or they may vanish.", "r²SCAN puts the filled 5f levels of neptunium too high and the empty ones too low, so the real gap may be much wider than r²SCAN's, as it was by 1.5 to 2 eV in our tests of three dioxides.", "With spin–orbit coupling a gap in r²SCAN is usually too narrow, so it needn't be nearer the real one than the gap without."], "caution": "Some of these results are doubtful; see the notes after them.", "values": {"magnetic_order": "ferromagnetic", "kind_of_order_is_decided_in_this_method": false, "net_moment_μB_per_formula_unit": 2.0, "magnetisation_T": 0.11, "site_moments_μB": {"Np": 1.77}, "with_spin_orbit": {"sizes_of_spin_moments_μB": {"Np": 1.65}, "net_spin_moment_μB_per_formula_unit": 1.89}, "without_it_on_the_same_k_points": {"sizes_of_spin_moments_μB": {"Np": 1.77}, "net_spin_moment_μB_per_formula_unit": 2.0}, "list_of_orders_from_another_structure_or_filling": [{"order": "spins opposed in none of the Np–Np pairs at 6.57 Å and all at 6.75 Å", "energy_meV_per_magnetic_atom": -0.1}, {"order": "spins opposed in 2/3 of the Np–Np pairs at 6.57 Å and 1/3 at 6.75 Å", "energy_meV_per_magnetic_atom": -0.1}, {"order": "spins opposed in 2/3 of the Np–Np pairs at 6.57 Å and 2/3 at 6.75 Å", "energy_meV_per_magnetic_atom": 0.0}, {"order": "parallel spins", "energy_meV_per_magnetic_atom": 0}]}, "structure": {"cell": {"a": 9.419}, "sites": [["K", "4a", 0, 0, 0], ["Np", "4b", 0.5, 0.5, 0.5], ["F", "24e", 0.2804, 0, 0]], "relaxed_in": "r²SCAN", "starting_structure": "a calculated one, made by putting other elements into a structure from the Materials Project or the Crystallography Open Database and relaxing it with the learned potential PET-OMat"}, "ground_state": {"method": "r²SCAN", "program": "dft", "energy_above_hull_meV_per_atom": 5}, "notes_on_the_results": {"notes": ["By their coarse meshes of k-points, the list's energies can be several meV off.", "The runs in the list of orders had another structure, spin state or filling of the orbitals than the ground state, so their energies don't measure the coupling of its spins.", "The lowest orders that were compared lie within 1 meV per magnetic atom of each other, so in this method the crystal would order only below about 10 K, if at all, unless other pairs of spins couple more strongly.", "The magnetic order is undecided, since the lowest states are too close to rank with confidence. One of them has opposed spins and no net moment, and the values are for another.", "This is the lowest state found from 12 collinear starts. The list's distances and energies, per Np, are from rougher runs with fewer k-points, on one structure close to the final one. With the two compared states relaxed and with the full k-points, the best other state lies within 0.1 meV per Np of it.", "Parallel spins gain 499 meV per Np on leaving the crystal's symmetry, under which the electrons share a degenerate level's orbitals equally. That comes from filling some of those orbitals rather than others, together with the distortion, and mostly from the filling if the atoms hardly move.", "Spin–orbit coupling, which the search of orders leaves out, splits an f shell's levels by itself, so the real crystal may gain nothing by distorting.", "A distortion to a lower symmetry strains the crystal by up to 2.6%, which is averaged out in the structure that is given."]}}